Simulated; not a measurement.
{"formula": "Rb2CuCl2F2", "space_group": "Immm", "property": "band gap", "method": {"name": "HSE06, without phonons or spin–orbit coupling", "program": "dft", "known_error": "In our tests on 44 magnetic insulators of 3d metals, HSE06 missed the measured gap, mostly an edge of absorption, by 0.7 eV on average, and was usually too wide."}, "notes": ["Whether the gap is direct is judged in the zone of the magnetic cell, which is twice as large as the crystal's primitive cell and folds its bands.", "Excitations within a partly filled d shell can absorb light far below this gap.", "The remaining notes are on the crystal's structure and ground state.", "r²SCAN can choose the wrong magnetic order, or give one to a crystal that really has none."], "caution": "The crystal's structure or ground state is in some doubt; see the notes after the results.", "values": {"band_gap_eV": 3.59, "gap_type": "indirect", "least_direct_gap_eV": 3.69, "sizes_of_the_largest_moments_within_atomic_spheres_μB": {"Cu": 0.76}}, "structure": {"cell": {"a": 4.047, "b": 5.014, "c": 15.032}, "sites": [["Rb", "4i", 0, 0, 0.3765], ["Cu", "2a", 0, 0, 0], ["Cl", "4i", 0, 0, 0.1506], ["F", "2b", 0, 0.5, 0.5], ["F", "2d", 0.5, 0, 0.5]], "relaxed_in": "r²SCAN", "starting_structure": "a calculated one from the Alexandria database"}, "ground_state": {"method": "r²SCAN", "program": "dft", "energy_above_hull_meV_per_atom": 50, "band_gap_eV": 0.83, "magnetic_order": "antiferromagnetic", "kind_of_order_is_decided_in_this_method": false}, "notes_on_the_results": {"notes": ["The remaining notes are on the crystal's structure and ground state.", "The crystal's relaxation began in space group I4/mmm with 7 atoms in the primitive cell, and didn't keep that symmetry.", "Against the structure on which the magnetic orders were first compared, the lowest one's relaxation strains the crystal by up to 11.3%.", "The magnetic order is in doubt, since the runs that ranked the orders may have filled the orbitals differently."]}, "run_times": {"this_property": ["HSE06 single point with band energies (14 atoms, 30 k-points, bands at 4 k-points, spin-polarised): 29 s on 16 vCPUs (AMD EPYC)."]}}